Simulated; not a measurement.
{"material": "amorphous Si₇₈B₁₃Ca₉ oxynitride with 71% N", "nominal_atomic_percent": {"B": 5.5, "Ca": 3.81, "N": 40.94, "O": 16.72, "Si": 33.03}, "how_its_cells_were_made": "The learned potential PET-MAD-S 1.6 cooled 6 melts of about 99 atoms (starting temperature 4100 to 4300 K) at 110 to 120 K/ps, with its pressure corrected to DFT's, to 45% of their starting temperature, and then to 300 K in a few ps. VASP, in r²SCAN+rVV10 without spin, then relaxed each glass's atoms and volume at 0 K. Springs kept the hot anions from pairing. So fast a quench leaves more disorder than a real glass has, and the composition may really crystallise or unmix.", "cell": "Number 5 of 6. One cell's values scatter about the glass's.", "atoms_in_the_cell": {"B": 5, "Ca": 4, "N": 39, "O": 17, "Si": 32}, "structure": {"method": "A learned potential's quench, last relaxed in r²SCAN+rVV10 by our DFT code.", "cubic_cell_side_angstrom": 10.423, "positions_angstrom": {"B": [[4.77, 6.52, 9.18], [8.37, 6.82, 1.14], [6.36, 2.12, 1.51], [6.07, 0.81, 9.42], [7.55, 6.16, 5.47]], "Ca": [[0.07, 6.11, 6.68], [9.46, 8.46, 3.04], [7.27, 5.44, 8.65], [6.9, 2.67, 5.33]], "N": [[9.27, 2.88, 0.75], [2.8, 5.79, 3.54], [8.67, 3.78, 3.5], [5.18, 9.23, 6.78], [7.51, 1.08, 9.48], [7.58, 9.27, 8.09], [5.0, 1.56, 1.55], [5.08, 7.24, 1.96], [5.54, 0.63, 4.15], [1.87, 7.9, 6.62], [0.72, 10.32, 5.31], [5.18, 1.57, 6.52], [1.4, 3.84, 1.87], [7.94, 6.41, 2.53], [4.5, 6.51, 6.34], [2.66, 1.46, 3.29], [3.97, 9.72, 2.41], [0.31, 1.76, 9.06], [9.07, 0.94, 7.07], [5.75, 3.98, 7.33], [0.38, 3.44, 6.85], [8.42, 0.03, 4.37], [8.84, 3.42, 8.76], [2.29, 5.19, 6.62], [3.15, 10.11, 5.31], [9.4, 7.65, 0.77], [2.53, 5.88, 1.0], [5.09, 5.34, 9.73], [2.43, 0.56, 0.22], [6.58, 3.19, 0.49], [8.88, 6.08, 5.08], [3.6, 3.31, 0.3], [10.09, 9.66, 9.31], [1.24, 4.23, 9.44], [7.45, 1.62, 2.34], [4.99, 1.75, 9.23], [7.08, 7.24, 6.31], [9.05, 7.03, 8.31], [5.21, 4.82, 1.99]], "O": [[5.32, 8.18, 4.35], [7.28, 6.33, 0.36], [0.07, 6.03, 2.99], [4.23, 4.11, 5.06], [5.65, 7.49, 8.79], [3.33, 6.84, 8.85], [1.6, 3.65, 4.41], [2.55, 8.41, 0.57], [6.54, 5.22, 5.11], [5.57, 9.94, 9.59], [3.11, 2.94, 7.82], [1.98, 10.3, 7.93], [9.39, 8.77, 6.22], [0.01, 1.84, 2.97], [0.91, 7.15, 9.42], [1.42, 9.62, 2.72], [6.76, 9.34, 2.5]], "Si": [[4.75, 2.61, 7.72], [5.13, 4.12, 0.4], [2.96, 6.75, 7.0], [6.4, 6.1, 1.78], [1.77, 3.82, 7.67], [8.64, 0.06, 8.6], [8.31, 8.05, 7.19], [7.94, 2.64, 10.05], [4.75, 0.19, 5.76], [4.31, 0.91, 2.96], [2.72, 4.69, 4.96], [5.51, 7.82, 5.9], [1.93, 9.56, 6.45], [10.28, 3.22, 9.83], [8.99, 2.56, 2.43], [5.93, 9.03, 8.32], [2.56, 9.74, 1.47], [9.85, 7.9, 9.57], [8.96, 5.39, 3.55], [2.22, 4.19, 0.4], [1.13, 0.3, 9.26], [2.29, 7.09, 10.16], [3.97, 5.98, 2.27], [3.88, 1.64, 0.13], [1.94, 0.07, 4.12], [1.47, 5.43, 2.5], [5.23, 4.95, 6.09], [9.84, 2.36, 7.64], [5.27, 8.69, 2.8], [7.11, 0.29, 3.4], [1.42, 2.65, 3.11], [9.45, 10.34, 5.67]]}}, "density": {"method": "The volume that VASP's r²SCAN+rVV10 gave after the learned potential's quench.", "known_error": "It was 4% from the measured density (root mean square) in 45 oxide glasses and dense films.", "g_per_cm3": 2.83}, "thermal_conductivity": {"method": "Calculated by the harmonic theory of Allen and Feldman, in r²SCAN+rVV10 without spin, by our plane-wave PAW DFT code. That relaxed the cell's atoms again at its volume, to 0.003 eV/Å, and found its force constants by perturbation theory, at 500 eV and Γ. They were interpolated to 4×4×4 wavevectors, with the long-ranged forces of the Born charges. A mode's diffusivity sums its couplings to the others by the heat flux, and we gave that sum's delta function a Gaussian's standard deviation of 1.8 meV, which is four spacings of the lower half of the modes. The modes have Bose–Einstein statistics, and the structure is frozen at every temperature. Anharmonicity, the long free paths of sound waves, any electrons' heat and a film's interfaces are left out.", "known_error": "It usually reads low, and it failed its check on films. For about 55 bulk oxide glasses at room temperature, it gave a median 0.8 of the measured value, and 0.65 to 1.1 for eight in ten. About a quarter of those were measured as diffusivities, which we multiplied by our own heat capacities. For 19 oxide and nitride films the median was 0.8 too, but that range was 0.5 to 1.6, and it predicted the changes between one laboratory's films no better than assuming none. In–Zn and In–Ga–Zn oxides read 0.45 to 0.75, and no oxide of Hf or Zr could be checked. Other temperatures are nearly unchecked, and the cold values can be much lower still, as Si₃N₄'s was at 100 K.", "at_300_k_w_per_m_k": 1.17, "along_x_y_and_z_at_300_k_w_per_m_k": [1.31, 1.12, 1.07], "by_temperature_w_per_m_k": {"100 K": 0.458, "150 K": 0.717, "200 K": 0.912, "250 K": 1.06, "300 K": 1.17, "400 K": 1.31, "500 K": 1.4, "600 K": 1.46}}, "dielectric_response": {"method": "Perturbation theory in r²SCAN+rVV10 by our DFT code, on a shifted 2×2×2 mesh, with the ions' part from the harmonic modes at Γ. One soft mode can dominate that part in a cell.", "known_error": "These weren't themselves checked against measurements. In 356 oxide cells both constants were a median 2% above those of a method in VASP, whose static constant erred by about 25% against measured oxides. That one was 1.6 to 1.8 times too high for five of nine films with much La or Zr, and only 0.4 to 0.6 of the four highest measured constants, those of Nb₂O₅, SrTa₂O₆, LaLuO₃ and a bismuth borate.", "electronic_dielectric_constant": 3.55, "static_dielectric_constant": 8.56, "mean_born_charges_e": {"B": 2.02, "Ca": 2.45, "N": -2.32, "O": -1.97, "Si": 3.25}}, "run_times": ["r²SCAN+rVV10 relaxation, perturbation theory with a field and Allen–Feldman sums in our DFT code (97 atoms): 309 s on 16 vCPUs (AMD EPYC)."]}